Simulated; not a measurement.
{"formula": "RbCaCeBr6", "space_group": "P-31c", "property": "electric field gradients and quadrupole couplings", "method": {"name": "r²SCAN+U (U = 1 eV on Ce)", "program": "dft", "known_error": "In our tests on 74 crystals, none a known magnet or with a U, 83 quadrupole couplings lay typically 10% from the measured ones, but small ones can be far off, and in four salts with nearly degenerate d orbitals Fe's Mössbauer splittings were mostly 1.6 to 3 times too large."}, "notes": ["The gradients are for atoms at rest. Vzz is the tensor's principal value of largest size. A coupling is the size of eQVzz/h, for the isotope's tabulated quadrupole moment Q (Stone, IAEA, INDC(NDS)-0833, 2021).", "Spin–orbit coupling is left out, which can move the gradients at and beside Ce. In our tests it moved some heavy elements' by next to nothing, and Bi's in Bi₂Se₃ by over half.", "The gradients are those of the magnetic state, whose order, uneven filling of the orbitals or slight distortion can give a site a gradient or an asymmetry that the structure's symmetry forbids. Where it makes a site's atoms differ, the largest is given. An NQR line leaves out the hyperfine field of that order, which would split it.", "The remaining notes are on the crystal's structure and ground state.", "In our tests on UO₂, CeO₂ and CeF₃, the gap in r²SCAN+U was about 1 to 3 eV too narrow (against the measured gaps in Chen and Kaltsoyannis, J. Phys. Chem. C 126, 11426, 2022; Lukens et al., Chemical Science, 2023; and Itoh et al., Journal of Luminescence, 2009).", "r²SCAN+U can choose the wrong magnetic order, or give one to a crystal that really has none."], "caution": "The crystal's structure or ground state is in some doubt; see the notes after the results.", "structure": {"cell": {"a": 7.585, "c": 14.665}, "sites": [["Rb", "2b", 0, 0, 0], ["Ca", "2c", "1/3", "2/3", 0.25], ["Ce", "2d", "2/3", "1/3", 0.25], ["Br", "12i", 0.0026, 0.373, 0.1369]], "relaxed_in": "r²SCAN+U (U = 1 eV on Ce)", "starting_structure": "a calculated one from the Alexandria database"}, "values": {"sites": {"Rb": {"Vzz_1e21_V_per_m2": -0.31, "asymmetry": 0.0, "isotope": "87Rb", "quadrupole_coupling_size_MHz": 0.993, "highest_NQR_line_MHz": 0.497}, "Ca": {"Vzz_1e21_V_per_m2": 0.009, "asymmetry": 0.0, "isotope": "43Ca", "quadrupole_coupling_size_MHz": 0.0092, "highest_NQR_line_MHz": 0.002}, "Ce": {"Vzz_1e21_V_per_m2": null}, "Br": {"Vzz_1e21_V_per_m2": -6.78, "asymmetry": 0.33, "Vzz_axis": "at 85° to its shortest bond (to Ca)", "isotope": "79Br", "quadrupole_coupling_size_MHz": 50.6, "highest_NQR_line_MHz": 25.8}}}, "ground_state": {"method": "r²SCAN+U", "program": "dft", "energy_above_hull_meV_per_atom": 16, "magnetic_order": "ferromagnetic", "kind_of_order_is_decided_in_this_method": false}, "notes_on_the_results": {"notes": ["In 10²¹ V/m², Vzz comes out as +0.9 (asymmetry 0.00) at Ce. That isn't given as a value, since the f shell may be partly filled, and this calculation can't be relied on for which of its orbitals are filled.", "By Löwdin's projections, Br's p orbital along the axis of Vzz holds 1.89 electrons, and the two across it 1.81 each on average. These counts move charge from anions to cations, so they compare only between sites with like neighbours, and to about 0.03 electron. In our tests an imbalance of under 0.2 electron followed the gradient poorly.", "The remaining notes are on the crystal's structure and ground state.", "The magnetic order is undecided, since the lowest states are too close to rank with confidence. The spins lie 7.6 Å or more apart and hardly couple, so they would be paramagnetic at all but the lowest temperatures.", "The electrons with a U may settle in several states, and this is the lowest that a search found in this cell."]}, "run_times": {"this_property": ["r²SCAN+U single point with electric field gradients (18 atoms, 75 k-points, spin-polarised): 24 s on 16 vCPUs (Intel Xeon).", "r²SCAN+U single point (18 atoms, 75 k-points, spin-polarised): 64 s on 16 vCPUs (Intel Xeon).", "Together these used 23 vCPU-minutes."]}}